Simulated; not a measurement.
{"formula": "Fe3Ni4", "space_group": "I4/mmm", "property": "magnetocrystalline anisotropy and orbital moments", "method": {"name": "r²SCAN with spin–orbit coupling, in the projected form, by second variation, summed by tetrahedra", "program": "dft", "known_error": "On 20 ferromagnetic metals in our tests, given their measured structures and orders, it had the measured easy direction for 16 and the anisotropy constant within a factor of two for 10, but another order can reverse its sign. r²SCAN has no unique form for spins that can tilt. On 60 random magnets with small cells, in the DFT code but with smearing, older PAW data and coarser k-meshes, the spin–orbit part in its multicollinear form, which we trust less, differed from the projected form's by a median of 21%, and had the other sign for 6. In the projected form, second variation came within 10% of self-consistent runs for 56 of the 58 of those that had both."}, "notes": ["The anisotropy field is 2K/M, the magnetic hardness is √(K/μ₀M²), and the bound on the energy product is for a coercivity as large as that field.", "The anisotropy is for 0 K, and includes the dipolar energy. We haven't tested the orbital moments against measurements.", "An element's sites are numbered as they come in the structure.", "The remaining notes are on the crystal's structure and ground state.", "r²SCAN puts the magnetic metals Cr, Fe and Co too low in energy beside many of their compounds, so one that has been made can seem unstable, most of all where that element is among its competing phases.", "r²SCAN can give a metal moments that are too large, or that the real one lacks, and can choose the wrong order."], "values": {"anisotropy_constant_MJ_per_m3": 1.19, "anisotropy_energy_meV_per_magnetic_atom": 0.083, "easy_axis": "c", "direction_is_clear_of_the_k_point_error": true, "anisotropy_field_T": 1.8, "magnetic_hardness_parameter": 0.72, "bound_on_the_energy_product_kJ_per_m3": 577, "spin_magnetisation_T": 1.7, "orbital_moments_μB": {"spins along c": {"Fe1": 0.052, "Fe2": 0.049, "Ni1": 0.067, "Ni2": 0.059}, "spins along a": {"Fe1": 0.044, "Fe2": 0.043, "Ni1": 0.049, "Ni2": 0.041}}}, "structure": {"cell": {"a": 2.864, "c": 19.102}, "sites": [["Fe", "2a", 0, 0, 0], ["Fe", "4e", 0, 0, 0.2892], ["Ni", "4e", 0, 0, 0.1429], ["Ni", "4e", 0, 0, 0.4316]], "relaxed_in": "r²SCAN", "starting_structure": "a calculated one from the Alexandria database"}, "ground_state": {"method": "r²SCAN", "program": "dft", "energy_above_hull_meV_per_atom": 84, "magnetic_order": "ferromagnetic"}, "notes_on_the_results": {"notes": ["Spin–orbit coupling is added to the collinear state by second variation. In r²SCAN the spin moments within atomic spheres are Fe1 3.11, Fe2 3.00, Ni1 0.76, Ni2 0.71 μB. The magnetic atoms are taken to be those of Fe1, Fe2, Ni1 and Ni2.", "The easy axis is c. Spins at right angles to it, along a, cost 0.083 meV per magnetic atom more, so K = 1.19 MJ/m³, to within about 0.04 from the k-points and how they are summed.", "In meV per magnetic atom, the energy along a less that along c is made of +0.102 from spin–orbit coupling in second variation with smearing, −0.005 from removing the smearing and −0.014 from the dipolar fields between the atoms (without a sample's shape). Half the change in each element's spin–orbit energy is Fe +0.059, Ni +0.044. That splits what two elements cause together equally between them, and would add up to the first part if second order were exact.", "Orbital moments are means over a site's atoms, projected on orthogonalised (Löwdin) atomic orbitals, in second variation, and positive where parallel to the atom's spin.", "The dipolar part is summed over the spin density of the run without spin–orbit coupling. It leaves out each atom's field on itself, taking an atom to be all the points that lie nearest to it. With touching spheres as the atoms, it would be −0.013 meV per magnetic atom, in place of −0.014.", "In its projected form, r²SCAN sees the spin density only along the direction that is being tested, so a tilt of the spins away from that direction has no exchange field.", "The finest k-mesh has 5,400 points. The directions' energies are summed on it by tetrahedra, which have no smearing but converge more slowly with the k-mesh. The density, the spin and orbital moments and the elements' shares have a Gaussian smearing of 0.1 eV. The PAW data and the cutoff, of 561 eV, are the defaults of the DFT code.", "The remaining notes are on the crystal's structure and ground state.", "Another structure of this formula, one from Alexandria in space group Immm, lies 62 meV per atom below the crystal."]}, "run_times": {"this_property": ["r²SCAN single point (7 atoms, 675 k-points, spin-polarised): 23 s on 4 vCPUs (Intel Xeon).", "NumPy and SciPy, dipolar sum over the spin density: 4 s on 4 vCPUs (Intel Xeon).", "r²SCAN single point with force-theorem magnetic anisotropy, continued from the converged state (7 atoms, 675 k-points, 5,400-point k-mesh for the non-self-consistent bands, spin-polarised): 3.3 min on 4 vCPUs (Intel Xeon).", "Together these used 15 vCPU-minutes."]}}